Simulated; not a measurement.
{"formula": "InSbTe3", "space_group": "Pnma", "property": "spin–orbit splittings at the band edges", "method": {"name": "r²SCAN with spin–orbit coupling", "program": "dft", "known_error": "In our tests on 11 semiconductors with no atom heavier than tellurium, r²SCAN's split-off energies were typically 5% under the measured ones (in Carrier and Wei, arXiv:cond-mat/0403409), while its gaps are usually too narrow, and its spin splittings have had only one test against measurement (Sakano et al., arXiv:1205.3005)."}, "notes": ["The bands, and so the gap, were made self-consistent with spin–orbit coupling, with no atom moved.", "The crystal has an inversion, which with time reversal keeps every level twofold, so no band's spins are split.", "Coordinates of k are in the reciprocal axes of the conventional cell.", "The remaining notes are on the crystal's structure and ground state.", "Without spin–orbit coupling, a narrow gap in r²SCAN+rVV10 of a compound of Sb, Te, Hg or Tl can be too wide as well as too narrow."], "structure": {"cell": {"a": 10.872, "b": 4.399, "c": 14.585}, "sites": [["In", "4c", 0.1014, 0.25, 0.0734], ["Sb", "4c", 0.0293, 0.25, 0.6233], ["Te", "4c", 0.0568, 0.25, 0.8817], ["Te", "4c", 0.1469, 0.25, 0.4532], ["Te", "4c", 0.2929, 0.25, 0.1949]], "relaxed_in": "r²SCAN+rVV10", "starting_structure": "a guess, made by putting other elements into another crystal's structure, and relaxing or resizing it with learned potentials"}, "values": {"r²SCAN_gap_without_the_coupling_eV": 0.61, "r²SCAN_gap_with_the_coupling_eV": 0.52, "valence_top_at": "near k = (0, 0.14, 0)", "conduction_bottom_at": "Γ", "valence_spin_splitting_meV": 0, "valence_spin_splitting_coefficient_α_eV_Å": 0, "conduction_spin_splitting_meV": 0, "conduction_spin_splitting_coefficient_α_eV_Å": 0}, "ground_state": {"method": "r²SCAN+rVV10", "program": "dft", "energy_above_hull_meV_per_atom": 36, "magnetic_order": "none"}, "notes_on_the_results": {"notes": ["Without the coupling, neither edge is a threefold level that lies clear of the other bands, so no split-off energy is given."]}, "run_times": {"this_property": ["r²SCAN single point, 2 runs (20 atoms): 20 s (16 k-points) and 39 s (60 k-points) on 4 vCPUs (AMD EPYC).", "r²SCAN single point with band energies, 3 runs (20 atoms, 40 k-points): from 14 s (bands at 10 k-points) to 23 s (bands at 65 k-points) on 16 vCPUs (AMD EPYC), summing to 54 s.", "r²SCAN+SOC single point with band energies (20 atoms, 20 k-points, with a search for the band edges over many further k-points): 27 s on 16 vCPUs (AMD EPYC).", "Together these used 26 vCPU-minutes."]}}